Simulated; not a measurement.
{"formula": "Cs2KNbTe4", "space_group": "I-42m", "property": "spin–orbit splittings at the band edges", "method": {"name": "r²SCAN with spin–orbit coupling", "program": "dft", "known_error": "In our tests on 11 semiconductors with no atom heavier than tellurium, r²SCAN's split-off energies were typically 5% under the measured ones (in Carrier and Wei, arXiv:cond-mat/0403409), while its gaps are usually too narrow, and its spin splittings have had only one test against measurement (Sakano et al., arXiv:1205.3005)."}, "notes": ["The bands, and so the gap, were made self-consistent with spin–orbit coupling, with no atom moved.", "Coordinates of k are in the reciprocal axes of the conventional cell.", "The remaining notes are on the crystal's structure and ground state.", "The gap in r²SCAN+rVV10 is typically 20 to 30% too narrow, by our tests.", "With spin–orbit coupling a gap in r²SCAN+rVV10 is usually too narrow, so it needn't be nearer the real one than the gap without."], "structure": {"cell": {"a": 9.116, "c": 8.401}, "sites": [["Cs", "4c", 0, 0.5, 0], ["K", "2a", 0, 0, 0], ["Nb", "2b", 0, 0, 0.5], ["Te", "8i", 0.1661, 0.1661, 0.3184]], "relaxed_in": "r²SCAN+rVV10", "starting_structure": "a calculated one from the Open Quantum Materials Database"}, "values": {"r²SCAN_gap_without_the_coupling_eV": 1.4, "r²SCAN_gap_with_the_coupling_eV": 1.26, "valence_top_at": "zone-boundary point k = (1, 0, 0)", "conduction_bottom_at": "zone-boundary point k = (1, 0, 0)", "valence_split_off_energy_eV": 0.4, "valence_spin_splitting_meV": 0, "valence_spin_splitting_coefficient_α_eV_Å": 0.1, "conduction_spin_splitting_meV": 0, "conduction_spin_splitting_coefficient_α_eV_Å": 0.06}, "ground_state": {"method": "r²SCAN+rVV10", "program": "dft", "energy_above_hull_meV_per_atom": 46, "magnetic_order": "none"}, "notes_on_the_results": {"notes": ["Without the coupling, the valence edge at the zone-boundary point k = (1, 0, 0) has three levels within 132 meV. With it, the second pair of levels there lies 58 meV lower than the first, and the third 444 meV lower. That fits one threefold level which the crystal field has split, with a split-off energy of 398 meV, though the levels' orbitals weren't examined.", "Without the coupling, the conduction edge isn't a threefold level that lies clear of the other bands, so it gets no split-off energy.", "Spins at the valence edge: the band's two branches lie within 1 meV of each other. Near the zone-boundary point k = (1, 0, 0) they part by 2αk, with a linear coefficient α of 0.10 eV Å across [0 0 1] and next to nothing along it. The two branches carry next to no spin. What they have is about 2% of a full spin, and its share on one axis, 50%, doesn't count.", "Spins at the conduction edge: the band's two branches lie within 1 meV of each other. Near the zone-boundary point k = (1, 0, 0) they part by 2αk, with a linear coefficient α of 0.06 eV Å across [0 0 1] and next to nothing along it. The spins turn the opposite way to k as k goes round the point, in Dresselhaus's pattern. Their component along any one axis makes up at most 50% of their squared length, with each direction of k weighted by its splitting squared. Rashba's pattern makes up 0% of the spins' squared length, with the same weights."]}, "run_times": {"this_property": ["r²SCAN single point, 2 runs (8 atoms): 9 s (3×3×3 k-mesh) and 26 s (5×5×5 k-mesh) on 4 vCPUs (Intel Xeon).", "r²SCAN single point with band energies, 2 runs (8 atoms, 3×3×3 k-mesh): 15 s (bands at 3 k-points) and 27 s (bands at 37 k-points) on 4 vCPUs.", "r²SCAN+SOC single point with band energies (8 atoms, 3×3×3 k-mesh, with a search for the band edges over many further k-points): 33 s on 16 vCPUs (Intel Xeon).", "Together these used 14 vCPU-minutes."]}}